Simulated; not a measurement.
{"formula": "(C4H4N2)(C2I2F4)", "space_group": "P-1", "property": "spin–orbit splittings at the band edges", "method": {"name": "r²SCAN with spin–orbit coupling", "program": "dft", "known_error": "In our tests on 11 semiconductors with no atom heavier than tellurium, r²SCAN's split-off energies were typically 5% under the measured ones (in Carrier and Wei, arXiv:cond-mat/0403409), while its gaps are usually too narrow, and its spin splittings have had only one test against measurement (Sakano et al., arXiv:1205.3005)."}, "notes": ["The bands, and so the gap, were made self-consistent with spin–orbit coupling, with no atom moved.", "The crystal has an inversion, which with time reversal keeps every level twofold, so no band's spins are split.", "Coordinates of k are in the reciprocal axes of the conventional cell.", "The remaining notes are on the crystal's structure and ground state.", "In a crystal of molecules, the gap in r²SCAN+rVV10 was typically 35 to 45% narrower than by G₀W₀ in our tests."], "structure": {"cell": {"a": 6.19, "b": 6.251, "c": 7.39, "alpha": 106.9, "beta": 109.63, "gamma": 93.26}, "sites": [["C", "2i", 0.0092, 0.3819, 0.0105], ["C", "2i", 0.3628, 0.0764, 0.601], ["C", "2i", 0.4315, 0.1963, 0.4924], ["H", "2i", 0.2508, 0.1399, 0.6829], ["H", "2i", 0.3723, 0.355, 0.4863], ["N", "2i", 0.431, 0.8797, 0.6084], ["I", "2i", 0.2016, 0.7057, 0.8282], ["F", "2i", 0.0598, 0.7732, 0.1774], ["F", "2i", 0.2339, 0.3751, 0.1101]], "relaxed_in": "r²SCAN+rVV10", "starting_structure": "a measured one from the Crystallography Open Database"}, "values": {"r²SCAN_gap_without_the_coupling_eV": 3.43, "r²SCAN_gap_with_the_coupling_eV": 3.33, "valence_top_at": "zone-boundary point k = (0.5, 0, −0.5)", "conduction_bottom_at": "zone-boundary point k = (0.5, −0.5, 0)", "valence_spin_splitting_meV": 0, "valence_spin_splitting_coefficient_α_eV_Å": 0, "conduction_spin_splitting_meV": 0, "conduction_spin_splitting_coefficient_α_eV_Å": 0}, "ground_state": {"method": "r²SCAN+rVV10", "program": "dft", "energy_above_hull_meV_per_atom": 342, "magnetic_order": "none"}, "notes_on_the_results": {"notes": ["Without the coupling, the valence edge at the zone-boundary point k = (0.5, 0, −0.5) has three levels within 605 meV. With it, the second pair of levels there lies 204 meV lower than the first, and the third 731 meV lower. The closest fit to one threefold level has a split-off energy of 364 meV. That doesn't count as a value, since levels so far apart may be unrelated, and fit by chance.", "Without the coupling, the conduction edge isn't a threefold level that lies clear of the other bands, so it gets no split-off energy.", "The remaining notes are on the crystal's structure and ground state.", "Its volume ends 7% smaller than in the measured structure from which it began. The calculation leaves out thermal and zero-point expansion."]}, "run_times": {"this_property": ["r²SCAN single point (18 atoms, 45 k-points): 11 s on 4 vCPUs (AMD EPYC).", "r²SCAN single point (18 atoms, 180 k-points): 13 s on 16 vCPUs (AMD EPYC).", "r²SCAN single point with band energies, 3 runs (18 atoms, 45 k-points): from 8 s (bands at 180 k-points) to 11 s (bands at 60 k-points) on 16 vCPUs (AMD EPYC), summing to 27 s.", "r²SCAN+SOC single point with band energies (18 atoms, 45 k-points, with a search for the band edges over many further k-points): 12 s on 16 vCPUs (AMD EPYC).", "Together these used 15 vCPU-minutes."]}}